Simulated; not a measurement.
{"formula": "BaZrN2", "space_group": "P4/nmm", "property": "lattice thermal conductivity", "of": {"temperature_K": 600}, "method": {"name": "the phonons' Boltzmann equation with three-phonon, four-phonon and isotope scattering, and wave-like tunnelling between branches, on forces from r²SCAN", "program": "The DFT code, phono3py 4.13 and FourPhonon 1.3, with our own scripts for the force constants", "known_error": "In our test of r²SCAN near 300 K on 7 crystals with such strongly damped phonons, it was typically a factor of 1.4 from the measured value, and mostly too low."}, "notes": ["The crystal is taken as perfectly ordered, and any mixing of its elements on one kind of site, as in a solid solution, would usually lower the conductivity, and greatly if their masses differ widely.", "The conductivity is a mean over directions, for the perfect lattice as it is at 0 K, whether or not that survives to this temperature.", "The force constants were fitted to the forces in 90 randomly displaced supercells, with Born charges found by perturbation theory with r²SCAN.", "The strongest bonds set the cubic forces' share, which says little of a loosely held atom.", "The carriers' medians are weighted by the heat that each mode carries, and that of the free path needn't be the product of the other two. These medians follow whichever modes still carry the heat, so more scattering can raise them.", "Branches are counted from the lowest at each wavevector.", "The phonons' mesh has 1,183 wavevectors, and a listed mode's share of the heat is that of all its equivalent wavevectors together. The modes nearest Γ also stand for the longer waves that the mesh misses, so their shares, and those of the lowest frequencies, depend on the mesh. The four-phonon rates are sampled at random, so the lifetime and share of a mode that is scattered mostly that way can be far off.", "Tunnelling between branches is in the conductivity, and is left out of the shares of the heat and of the medians.", "The grains' walls are taken to scatter every phonon. The values by axis within one grain have the bulk crystal's tunnelling.", "Wavevectors q are in the reciprocal axes of the conventional cell.", "The remaining notes are on the crystal's structure and ground state.", "The gap in r²SCAN is typically 20 to 30% too narrow, by our tests."], "caution": "Some of these results are doubtful; see the notes after them.", "values": {"conductivity_W_per_m_K": 2.5, "conductivity_by_axis_W_per_m_K": {"a": 3.0, "b": 3.0, "c": 1.7}, "isotopically_pure_conductivity_W_per_m_K": 2.6, "conductivity_in_100_nm_grains_W_per_m_K": 2.2, "conductivity_by_axis_within_one_100_nm_grain_W_per_m_K": {"a": 2.6, "b": 2.6, "c": 1.5}, "frequency_below_which_heat_is_carried_in_100_nm_grains_cm-1": {"50%": 127, "90%": 519}, "percent_of_heat_by_the_lowest_three_branches_in_100_nm_grains": 35, "lattice_thermal_diffusivity_mm2_per_s": 1.2, "isochoric_heat_capacity_MJ_per_m3_K": 2.14, "heat_carriers": {"median_free_path_nm": 2.8, "median_speed_km_per_s": 2.6, "median_lifetime_ps": 1.5, "percent_of_heat_capacity_that_carries_half_the_heat": 6.8}, "frequency_below_which_heat_is_carried_cm-1": {"50%": 97, "90%": 504}, "percent_of_heat_by_frequency_cm-1": {"0 to 100": 51, "100 to 200": 12, "200 to 300": 9, "300 to 400": 10, "400 to 500": 8, "500 to 600": 8, "over 600": 2}, "percent_of_heat_by_branch": {"1": 19, "2": 11, "3": 14, "4": 3, "5": 5, "6": 2, "7 to 24": 48}, "modes_that_carry_the_most_heat": [{"branch": 1, "at": "q = (1/13, 0, 0)", "equivalent_wavevectors": 4, "frequency_cm-1": 16, "speed_km_per_s": 2.7, "lifetime_ps": 54, "percent_of_heat": 3.2}, {"branch": 3, "at": "q = (1/13, 0, 0)", "equivalent_wavevectors": 4, "frequency_cm-1": 31, "speed_km_per_s": 4.9, "lifetime_ps": 17, "percent_of_heat": 3.2}, {"branch": 3, "at": "q = (1/13, 0, 1/7)", "equivalent_wavevectors": 8, "frequency_cm-1": 41, "speed_km_per_s": 4.7, "lifetime_ps": 10, "percent_of_heat": 3.1}, {"branch": 3, "at": "q = (0, 0, 1/7)", "equivalent_wavevectors": 2, "frequency_cm-1": 28, "speed_km_per_s": 4.8, "lifetime_ps": 21, "percent_of_heat": 1.8}, {"branch": 1, "at": "q = (1/13, 0, 1/7)", "equivalent_wavevectors": 8, "frequency_cm-1": 21, "speed_km_per_s": 2.4, "lifetime_ps": 21, "percent_of_heat": 1.6}, {"branch": 2, "at": "q = (1/13, 0, 1/7)", "equivalent_wavevectors": 8, "frequency_cm-1": 27, "speed_km_per_s": 3.2, "lifetime_ps": 9.8, "percent_of_heat": 1.4}, {"branch": 2, "at": "q = (1/13, 0, 0)", "equivalent_wavevectors": 4, "frequency_cm-1": 24, "speed_km_per_s": 3.5, "lifetime_ps": 13, "percent_of_heat": 1.3}, {"branch": 1, "at": "q = (1/13, 1/13, 1/7)", "equivalent_wavevectors": 8, "frequency_cm-1": 22, "speed_km_per_s": 2.1, "lifetime_ps": 22, "percent_of_heat": 1.2}], "heat_capacity_weighted_anharmonic_linewidth_percent_of_frequency": 4.8, "cubic_forces_at_classical_thermal_displacements_percent_of_harmonic": 19, "four_phonon_percent_of_heat_carrying_phonons_scattering": 19, "tunnelling_percent_of_conductivity": 12}, "structure": {"origin_choice": 2, "cell": {"a": 4.17, "c": 8.404}, "sites": [["Ba", "2c", 0.25, 0.25, 0.3481], ["Zr", "2c", 0.25, 0.25, 0.9124], ["N", "2a", 0.75, 0.25, 0], ["N", "2c", 0.25, 0.25, 0.6755]], "relaxed_in": "r²SCAN", "starting_structure": "a calculated one from the Materials Project"}, "ground_state": {"method": "r²SCAN", "program": "dft", "energy_above_hull_meV_per_atom": 0, "magnetic_order": "none"}, "notes_on_the_results": {"notes": ["The conductivity would be 23% higher without four-phonon scattering, and 1% lower in the relaxation-time approximation.", "Our own correction for the longest sound waves, which phono3py's mesh samples poorly, gives 8% of the conductivity.", "Tunnelling isn't calculated again for the mean values without four-phonon scattering, with one isotope of each element and in grains, but is held at 0.29 W/(m K).", "By the fitted force constants, the lowest optical mode at Γ is 77 cm⁻¹, moving the atoms mostly perpendicular to c, with 46% of its kinetic energy on Ba, 38% on Zr and 16% on N; and the lowest mode of the waves that double the cell, at Z, is 44 cm⁻¹, moving the atoms mostly perpendicular to c, with 57% of its kinetic energy on Zr, 25% on Ba and 18% on N.", "At 600 K its phonons are strongly damped. Heat then also shifts their frequencies, which is left out, and can change the value by a third or more.", "A separate calculation of its harmonic spectrum, by frozen waves, found no imaginary mode at its own wavevectors.", "The remaining notes are on the crystal's structure and ground state.", "Learned potentials relaxed some other structures of this formula and put them higher, and DFT didn't calculate them, so one may still be lower."]}, "run_times": {"this_property": ["Drawing of randomly displaced supercells: 1 s on 4 vCPUs (AMD EPYC).", "r²SCAN single point, 82 runs: from 7 s (24 atoms, 12 k-points) to 29 s (40 atoms, 2×2×2 k-mesh) on 4 vCPUs (AMD EPYC), summing to 26 min.", "r²SCAN single point, 12 runs: from 9 s (40 atoms, 12 k-points) to 17 s (40 atoms, 3×3×3 k-mesh) on 16 vCPUs (AMD EPYC), summing to 2.5 min.", "r²SCAN DFPT permittivity and Born charges with their ground state (8 atoms, 144 k-points, further k-points of its own for the field's response): 12 s on 16 vCPUs (AMD EPYC).", "phono3py and FourPhonon, phonon Boltzmann transport with three-phonon scattering and randomly sampled four-phonon processes, after a fit of force constants to given forces (8 atoms, 1,183 three-phonon q-points): 1.8 min on 16 vCPUs (AMD EPYC).", "Together these used 2.9 vCPU-hours."]}}